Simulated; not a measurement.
{"formula": "ScInTe2", "space_group": "R3m", "property": "surface energy and work function", "of": {"face": "(1 0 -1 1)", "terminations": ["Te, with In at 0.84 Å beneath it as cut", "Te, with Sc at 1.43 Å beneath it as cut"]}, "method": {"name": "r²SCAN+rVV10 on a slab", "program": "dft", "known_error": "In our r²SCAN tests, work functions were 0.2 eV too low on average and up to 0.7 (37 faces of 16 crystals), and five elements' mean surface energies within 21% of measurement; compounds' are untested."}, "notes": ["The surface stress is rough: in our test on one face of a metal, it went from 0.8 to 1.9 N/m with the mesh and the thickness.", "The slab's two sides differ, so its energy and stress are their means, and any pair of numbers is in the order of the terminations.", "The slab is bare and stoichiometric. A learned potential (PET-OMat) chose its cut and starting positions, from which r²SCAN+rVV10 relaxed it, with its middle held. A reconstruction may have been missed, and no other thickness was tried.", "The values leave out spin–orbit coupling."], "caution": "Some of these results are doubtful; see the notes after them.", "values": {"mean_surface_energy_J_per_m2": 0.5, "work_function_eV": null, "mean_tensile_surface_stress_averaged_over_directions_N_per_m": 0.3, "outer_atoms_move_out_from_slab_middle_A": [{"Te": 0.15}, {"Te": 0.07}]}, "structure": {"cell": {"a": 4.157, "c": 24.347}, "sites": [["Sc", "3a", 0, 0, 0], ["In", "3a", 0, 0, 0.1675], ["Te", "3a", 0, 0, 0.4033], ["Te", "3a", 0, 0, 0.5979]], "relaxed_in": "r²SCAN+rVV10", "starting_structure": "a calculated one from the Alexandria database", "slab": {"atoms": 16, "thickness_A": 14.2, "surface_cell": {"a": 4.16, "b": 8.46, "gamma": 104.2}}}, "ground_state": {"method": "r²SCAN+rVV10", "program": "dft", "energy_above_hull_meV_per_atom": 35, "magnetic_order": "none"}, "notes_on_the_results": {"notes": ["The crystal has next to no gap, but the slab has one of 0.32 eV, and its Fermi level is taken at the middle of that. So its levels are unreliable, and aren't given as values.", "The cut breaks 8.8 In–Te (3.37 Å) and 5.9 Sc–Te (2.93 to 2.94 Å) bonds per nm², for the two new faces together.", "The remaining notes are on the crystal's structure and ground state.", "Another structure of this formula, one built by analogy with a form of TlScTe₂, in space group R-3m, lies 14 meV per atom below the crystal."]}, "run_times": {"this_property": ["The learned potential PET-OMat, first guess at the structure, which DFT may not use (4 atoms): 8 s on 4 vCPUs (AMD EPYC).", "The learned potential PET-OMat, screening and relaxations of candidate slabs, 3 runs (at most 112 atoms): from 35 s (1 face) to 96 s (12 faces) on 16 vCPUs (Intel Xeon), summing to 3.0 min.", "r²SCAN+rVV10 relaxation in a fixed cell, 4 runs (cell with vacuum): from 29 s (16 atoms, 45 k-points, 4 steps) to 2.2 min (40 atoms, 27 k-points, 5 steps) on 16 vCPUs (Intel Xeon), summing to 6.2 min.", "r²SCAN+rVV10 single point, 6 runs: from 35 s (16 atoms, 91 k-points, cell with vacuum) to 1.8 min (8 atoms, 988 k-points) on 16 vCPUs, summing to 7.2 min.", "r²SCAN+rVV10 single point, 2 runs (4 atoms, 1,729 k-points): 97 to 98 s each on 4 vCPUs (Intel Xeon).", "r²SCAN+rVV10 single point with band energies, 2 runs (16 atoms, cell with vacuum): 45 s (104 k-points, bands at 26 k-points) and 2.1 min (91 k-points, bands at 32 k-points) on 16 vCPUs (Intel Xeon).", "Together these used 5.3 vCPU-hours.", "These runs were for 4 cuts of its faces together."]}}